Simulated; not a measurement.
{"formula": "Y4TiO4Se4", "space_group": "C2/m", "property": "large polarons", "method": {"name": "r²SCAN, by Fröhlich's model and Feynman's solution of it, from the band masses, the Born charges and the vibrations at Γ", "program": "dft", "known_error": "In our tests on six simple semiconductors and halides, the electrons' coupling lay within 20% of the value that follows from measurements in five (listed by Devreese, arXiv:cond-mat/0004497) and was half of it in CuCl (whose measured phonon we took from memory), and holes, edges of d or f bands and compounds of Pb, Bi or Po weren't tested."}, "caution": "Some of these results are doubtful; see the notes after them.", "values": {"electron_frohlich_coupling": null, "electron_polaron_binding_meV": null, "electron_polaron_mass_m_e": null, "hole_frohlich_coupling": null, "hole_polaron_binding_meV": null, "hole_polaron_mass_m_e": null, "mean_longitudinal_polar_phonon_meV": null}, "structure": {"cell": {"a": 15.686, "b": 3.719, "c": 9.623, "beta": 117.78}, "sites": [["Y", "4i", 0.2227, 0, 0.3284], ["Y", "4i", 0.4745, 0, 0.6688], ["Ti", "2a", 0, 0, 0], ["O", "4i", 0.0519, 0, 0.2223], ["O", "4i", 0.3173, 0, 0.59], ["Se", "4i", 0.1162, 0, 0.6332], ["Se", "4i", 0.3774, 0, 0.9837]], "relaxed_in": "r²SCAN", "starting_structure": "a guess, made by putting other elements into another crystal's structure, and relaxing or resizing it with learned potentials"}, "ground_state": {"method": "r²SCAN", "program": "dft", "energy_above_hull_meV_per_atom": 0, "magnetic_order": "none"}, "notes_on_the_results": {"notes": ["A vibration at Γ is imaginary, at 120i cm⁻¹, so the crystal would distort. That vibration's kinetic energy is 81% Ti and 19% Se. The model can't be solved with that vibration. ε∞, which doesn't depend on the vibrations, is 7.72.", "The remaining notes are on the crystal's structure and ground state.", "At its size, the gap in r²SCAN is typically 20 to 40% too narrow, by our tests, and can be under half the real one."]}, "run_times": {"this_property": ["r²SCAN DFPT Γ-point phonons, permittivity and Born charges with their ground state (13 atoms, 160 k-points, 810-point k-mesh for the density and further k-points of its own for the field's response): 7.6 min on 16 vCPUs (AMD EPYC).", "r²SCAN single point with band energies, 4 runs (13 atoms, 108 k-points): from 10 s (bands at 45 k-points) to 16 s (bands at 105 k-points) on 16 vCPUs (AMD EPYC), summing to 51 s.", "r²SCAN single point with band energies (13 atoms, 108 k-points, bands at 16 k-points): 20 s on 4 vCPUs (AMD EPYC).", "Together these used 2.3 vCPU-hours."]}}